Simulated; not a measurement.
{"formula": "Pd7Pt4Cu", "space_group": "P-3m1", "property": "magnetic ground state among collinear orders", "method": {"name": "r²SCAN", "program": "dft", "known_error": "On metals with no moment on V to Ni or in an f shell in our tests, it told rightly whether a magnet has a net moment or is an antiferromagnet in 4 of 7, gave moments to 7 of 18 that have no magnetic order, and made weak magnets' moments several times too large. Its competing phases and elements may have used any of our builds. Put on one zero, their energies agreed within 0.13 meV per atom in nine of ten, but about one magnetic run in fifty ended in another state."}, "notes": ["The moments are spins alone, and a site's is that within a sphere whose radius is about 0.4 of its atom's shortest bond.", "A label such as Pd1 counts that element's sites, in the structure's order.", "The values with spin–orbit coupling rest on a further run, with no atom moved and the spins started along c. All the others leave it out."], "caution": "Some of these results are doubtful; see the notes after them.", "structure": {"cell": {"a": 2.753, "c": 27.053}, "sites": [["Pd", "1a", 0, 0, 0], ["Pd", "2c", 0, 0, 0.2531], ["Pd", "2d", "1/3", "2/3", 0.1696], ["Pd", "2d", "1/3", "2/3", 0.4239], ["Pt", "2d", "1/3", "2/3", 0.6618], ["Pt", "2d", "1/3", "2/3", 0.9153], ["Cu", "1b", 0, 0, 0.5]], "relaxed_in": "r²SCAN", "starting_structure": "a calculated one from the Alexandria database"}, "values": {"magnetic_order": "ferromagnetic", "kind_of_order_is_decided_in_this_method": false, "net_moment_μB_per_formula_unit": 2.93, "magnetisation_T": 0.19, "site_moments_μB": {"Pd1": 0.35, "Pd2": 0.34, "Pd3": 0.35, "Pd4": 0.16, "Pt1": 0.2, "Pt2": 0.28}, "spin_polarisation_at_fermi_level_percent": -29, "with_spin_orbit": {"sizes_of_spin_moments_μB": {"Pd": {"from": 0.05, "to": 0.21}, "Pt": 0.12}, "net_spin_moment_μB_per_formula_unit": 1.47}, "without_it_on_the_same_k_points": {"sizes_of_spin_moments_μB": {"Pd": {"from": 0.08, "to": 0.33}, "Pt": {"from": 0.15, "to": 0.27}}, "net_spin_moment_μB_per_formula_unit": 2.52}, "list_of_orders": [{"order": "parallel spins (0.3 μB on only 5/7 of the Pd)", "energy_meV_per_magnetic_atom": 0}, {"order": "spins opposed in all of the Pd4–Pd4 pairs at 4.41 Å and none of the Pd1–Pd2 pairs at 6.85 Å", "energy_meV_per_magnetic_atom": 0.2}, {"order": "parallel spins (0.3 μB on only 5/7 of the Pd and 0.3 μB on only half of the Pt)", "energy_meV_per_magnetic_atom": 3.0}]}, "ground_state": {"method": "r²SCAN", "program": "dft", "energy_above_hull_meV_per_atom": 23}, "notes_on_the_results": {"notes": ["By their coarse meshes of k-points, the list's energies can be several meV off.", "The polarisation is averaged over about 0.1 eV, and is negative since it favours the minority spin.", "The magnetic order is undecided, since the lowest states are too close to rank with confidence. One of them has opposed spins and no net moment, and the values are for another. DFT often gives a metal weak moments that the real one lacks, so this one's may not be real.", "This is the lowest state found from 15 collinear starts. The list's distances and energies, per magnetic atom, are from rougher runs with fewer k-points, on the structure relaxed from parallel spins. With the full k-points, and relaxed only where that promised a gain, the best other state lies within 0.1 meV per magnetic atom of it. The list leaves out the state without moments, which lies at +5.4. The atoms that count as magnetic here are 5/7 of the Pd and all of the Pt."]}}